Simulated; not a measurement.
{"formula": "Rb3Ce3MgSe8", "space_group": "R-3m", "property": "electric field gradients and quadrupole couplings", "method": {"name": "r²SCAN+rVV10", "program": "dft", "known_error": "In our tests on 74 crystals, none a known magnet or with a U, 83 quadrupole couplings lay typically 10% from the measured ones, but small ones can be far off, and in four salts with nearly degenerate d orbitals Fe's Mössbauer splittings were mostly 1.6 to 3 times too large."}, "notes": ["The gradients are for atoms at rest. Vzz is the tensor's principal value of largest size. A coupling is the size of eQVzz/h, for the isotope's tabulated quadrupole moment Q (Stone, IAEA, INDC(NDS)-0833, 2021). A site's number counts its element's sites in the structure's order.", "Spin–orbit coupling is left out, which can move the gradients at and beside Ce. In our tests it moved some heavy elements' by next to nothing, and Bi's in Bi₂Se₃ by over half.", "The gradients are those of the magnetic state, whose order, uneven filling of the orbitals or slight distortion can give a site a gradient or an asymmetry that the structure's symmetry forbids. Where it makes a site's atoms differ, the largest is given. An NQR line leaves out the hyperfine field of that order, which would split it.", "The remaining notes are on the crystal's structure and ground state.", "r²SCAN leaves the 4f electron of trivalent Ce at the Fermi level, which can make an insulator a metal. A partly filled 4f shell has several states in r²SCAN, and a calculation can end in one that is up to 0.1 eV per atom above the lowest.", "r²SCAN+rVV10 can give a metal moments that are too large, or that the real one lacks, and can choose the wrong order."], "caution": "Some of these results are doubtful; see the notes after them.", "values": {"sites": {"Rb": {"Vzz_1e21_V_per_m2": -4.95, "asymmetry": 0.51, "isotope": "87Rb", "quadrupole_coupling_size_MHz": 16.0, "highest_NQR_line_MHz": 8.33}, "Ce": {"Vzz_1e21_V_per_m2": null}, "Mg": {"Vzz_1e21_V_per_m2": 0.1, "asymmetry": 0.0, "Vzz_axis": "along c", "isotope": "25Mg", "quadrupole_coupling_size_MHz": 0.49, "highest_NQR_line_MHz": 0.147}, "Se1": {"Vzz_1e21_V_per_m2": 0.87, "asymmetry": 0.0}, "Se2": {"Vzz_1e21_V_per_m2": -1.38, "asymmetry": 0.72}}}, "structure": {"cell": {"a": 8.407, "c": 23.943}, "sites": [["Rb", "9d", 0.5, 0, 0.5], ["Ce", "9e", 0.5, 0, 0], ["Mg", "3a", 0, 0, 0], ["Se", "6c", 0, 0, 0.2661], ["Se", "18h", 0.1642, 0.8358, 0.0633]], "relaxed_in": "r²SCAN+rVV10", "starting_structure": "a calculated one from the Alexandria database"}, "ground_state": {"method": "r²SCAN+rVV10", "program": "dft", "energy_above_hull_meV_per_atom": 66, "magnetic_order": "ferromagnetic", "kind_of_order_is_decided_in_this_method": false}, "notes_on_the_results": {"notes": ["In 10²¹ V/m², Vzz comes out as +6.26 (asymmetry 0.52) at Ce. That isn't given as a value, since the f shell may be partly filled, and this calculation can't be relied on for which of its orbitals are filled.", "At Rb, Se1 and Se2, a coarser mesh of k-points may change the gradient by up to a quarter, or by 0.04 × 10²¹ V/m² where it is small.", "The remaining notes are on the crystal's structure and ground state.", "The magnetic order is undecided, since the lowest states are too close to rank with confidence.", "The ground state's Fermi level lies less than 0.1 eV above a gap of about 0.7 eV, with 1 electron between them for every 15 atoms, and less than 0.1 eV below a gap of about 0.4 eV, with 2 holes between them for every 15 atoms."]}, "run_times": {"this_property": ["r²SCAN+rVV10 single point with electric field gradients, 2 runs (15 atoms, spin-polarised): 3.8 min (432 k-points) and 3.9 min (6×6×6 k-mesh) on 16 vCPUs (Intel Xeon)."]}}